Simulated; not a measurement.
{"formula": "Y6AuSe2S3", "space_group": "C2/m", "property": "electric field gradients and quadrupole couplings", "method": {"name": "r²SCAN", "program": "dft", "known_error": "These runs use's own PAW data, which differ from the ground state's."}, "notes": ["The gradients are for atoms at rest. Vzz is the tensor's principal value of largest size. A coupling is the size of eQVzz/h, for the isotope's tabulated quadrupole moment Q (Stone, IAEA, INDC(NDS)-0833, 2021). A site's number counts its element's sites in the structure's order.", "Spin–orbit coupling is left out, which can move the gradients at and beside Au. In our tests it moved some heavy elements' by next to nothing, and Bi's in Bi₂Se₃ by over half.", "At Y1, Y2, Se, S1 and S2, a coarser mesh of k-points may change the gradient by up to a quarter, or by 0.04 × 10²¹ V/m² where it is small."], "caution": "Some of these results are doubtful; see the notes after them.", "structure": {"cell": {"a": 6.964, "b": 12.066, "c": 6.939, "beta": 109.5}, "sites": [["Y", "4i", 0.2421, 0, 0.7382], ["Y", "8j", 0.2497, 0.335, 0.7418], ["Au", "2a", 0, 0, 0], ["Se", "4g", 0, 0.3347, 0], ["S", "2d", 0, 0.5, 0.5], ["S", "4h", 0, 0.1712, 0.5]], "relaxed_in": "r²SCAN", "starting_structure": "a calculated one from the Alexandria database"}, "values": {"sites": {"Y1": {"Vzz_1e21_V_per_m2": -4.77, "asymmetry": 0.01}, "Y2": {"Vzz_1e21_V_per_m2": -4.75, "asymmetry": 0.09}, "Au": {"Vzz_1e21_V_per_m2": -3.88, "asymmetry": 0.28, "Vzz_axis": "along c", "isotope": "197Au", "quadrupole_coupling_size_MHz": 51.3, "highest_NQR_line_MHz": 26.0}, "Se": {"Vzz_1e21_V_per_m2": 2.73, "asymmetry": 0.03}, "S1": {"Vzz_1e21_V_per_m2": -2.1, "asymmetry": 0.5, "isotope": "33S", "quadrupole_coupling_size_MHz": 3.52, "highest_NQR_line_MHz": 1.83}, "S2": {"Vzz_1e21_V_per_m2": -1.5, "asymmetry": 0.12, "isotope": "33S", "quadrupole_coupling_size_MHz": 2.52, "highest_NQR_line_MHz": 1.26}}}, "ground_state": {"method": "r²SCAN", "program": "dft", "energy_above_hull_meV_per_atom": 8, "magnetic_order": "none"}, "notes_on_the_results": {"notes": ["At Au, a coarser mesh of k-points changes the gradient by 19%.", "By Löwdin's projections in the DFT code, Au's d orbitals hold 9.52 electrons, and dxy + dx²−y² − (dxz + dyz)/2 − dz² is +0.01, with z along the axis of Vzz. These counts move charge from anions to cations, so they compare only between sites with like neighbours, and to about 0.03 electron. A positive imbalance makes Vzz more positive, but uneven p orbitals, which aren't counted, often outweigh it.", "The gradient at Au is less sure than the known error says. Those of linear gold(I) were 11 to 38% too small, and those of square-planar gold(III) up to 1.9 mm/s off, most of all where the measured one is near zero."]}, "run_times": {"this_property": ["r²SCAN single point with electric field gradients (12 atoms, 9×9×9 k-mesh): 2.6 min on 4 vCPUs (Intel Xeon).", "r²SCAN single point with electric field gradients on a coarser k-mesh as a check (12 atoms, 288 k-points): 54 s on 4 vCPUs (Intel Xeon).", "r²SCAN single point (12 atoms, 288 k-points): 20 s on 16 vCPUs (AMD EPYC).", "Together these used 19 vCPU-minutes."]}}